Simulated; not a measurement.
{"material": "amorphous Si₄₀Al₃₆La₂₄ oxide", "family": "silicate glasses and oxynitrides", "design": {"base": "Si", "second": "La", "second_percent": 24, "third": "Al", "third_percent": 36, "fourth": null, "fourth_percent": 0, "nitrogen": 0}, "nominal_atomic_percent": {"Al": 13.33, "La": 8.89, "O": 62.96, "Si": 14.81}, "method": "One cell of this glass, which learned potentials quenched from the melt and DFT then relaxed. One cell's values scatter about the glass's. Springs kept the hot anions from pairing. So fast a quench leaves more disorder than a real glass has, and the composition may really crystallise or unmix. VASP then calculated the cells in r²SCAN+rVV10 at one k-point, without spin. A cell counts as relaxed if no force is over 0.15 eV/Å. A learned potential proposes how the ions follow a strain or a field, and directions in which it slides are pinned. That can leave one cell's modulus a fifth too high. The moduli are Voigt's averages, an upper bound. Neighbours are counted within 1.32 times the cation's usual distance to its three nearest anions, and their means are over the cations. The mean bond length averages each kind of bond's median. The formation energy is from the elements' crystals and molecules, whose runs had their own cutoff and k-meshes, with no correction. The electrons' responses are plain r²SCAN's. The spectrum is of independent electrons on a finer mesh, with the empty bands raised by HSE06's shift. Tauc's line is fitted where α is 30,000 to 200,000 per cm, and no gap is given where it ends well below the cells' lowest transitions. The index is at 633 nm, from ε∞ in a finite field, with that spectrum's dispersion.", "check_against_measurements": {"summary": "Against measurements on dense films and bulk glasses of oxides and oxynitrides, this method's mean error, and its root-mean-square error in a change, were: density 1% low and 5% (45 cases); Young's modulus 18% low and 21% (29 cases); index 1% high and 3% (34 cases); dielectric constant κ 3% low and 37% (76 cases); Tauc gap 13% low and 23% (31 cases, and 1 with no value). Over amorphous materials of all sorts, they were 1% high and 2% for 50 bond lengths, and 1% high and 13% for 53 coordination numbers. No formation energy or thermal conductivity was compared.", "properties": {"density": {"bar": "met", "least_change_taken_as_resolved": "12%"}, "Young's modulus": {"bar": "missed, with an error in a change of 21% (23% among films), against a bar of 11% and 64% for predicting no change", "least_change_taken_as_resolved": "26%"}, "refractive index": {"bar": "missed, with an error in a change of 4.1% among films, against a bar of 3.5% and 19% for predicting no change", "least_change_taken_as_resolved": "7%"}, "dielectric constant κ": {"bar": "missed, with an error in a change of 37% (45% among films), against a bar of 15% and 90% for predicting no change", "least_change_taken_as_resolved": "45%"}, "Tauc gap": {"bar": "missed, with an error in a change of 23%, against a bar of 9% and 39% for predicting no change", "least_change_taken_as_resolved": "26%"}, "mean bond length": {"bar": "missed, with an error in a change of 2.7% among films, against a bar of 2% and 22% for predicting no change", "least_change_taken_as_resolved": "4%"}, "mean coordination number": {"bar": "missed, with an error in a change of 13% (15% among films), against a bar of 10% and 69% for predicting no change", "least_change_taken_as_resolved": "17%"}}}, "atoms_in_the_cell": {"Al": 13, "La": 9, "O": 63, "Si": 15}, "density_g_per_cm3": 3.726, "youngs_modulus_gpa": 70.068, "mean_coordination": 4.865, "mean_bond_length_angstrom": 2.007, "formation_energy_ev_per_atom": -3.266, "static_dielectric_constant": 11.01, "refractive_index": 1.698, "tauc_gap_ev": 6.344, "bulk_modulus_gpa": 50.458, "shear_modulus_gpa": 27.617, "electronic_dielectric_constant": 2.839, "hse06_gap_between_levels_at_gamma_ev": 5.424, "failures": [], "structure_from_the_learned_potential": {"cubic_cell_side_angstrom": 11.033, "positions_angstrom": {"Al": [[7.553, 9.125, 4.254], [1.578, 8.517, 10.375], [10.619, 8.802, 1.421], [2.4, 8.695, 2.47], [2.063, 2.219, 6.497], [7.223, 0.947, 4.04], [2.871, 5.384, 2.316], [2.83, 6.63, 7.922], [5.29, 0.562, 0.228], [8.639, 0.439, 8.561], [5.83, 6.152, 8.928], [6.425, 9.209, 9.871], [8.316, 5.164, 7.33]], "La": [[6.88, 6.143, 1.486], [5.388, 2.957, 8.21], [3.216, 10.242, 8.388], [1.86, 3.209, 9.91], [4.923, 3.136, 3.985], [4.502, 8.129, 4.704], [8.658, 3.27, 10.134], [10.381, 0.724, 2.964], [8.197, 8.454, 7.278]], "O": [[7.36, 3.971, 1.188], [3.451, 1.685, 5.472], [8.134, 10.607, 3.629], [10.982, 0.243, 5.043], [6.22, 8.39, 0.438], [6.578, 9.043, 5.69], [0.373, 9.668, 9.686], [9.742, 3.828, 3.532], [5.205, 10.48, 9.882], [0.972, 2.331, 2.762], [5.338, 5.854, 10.631], [7.724, 1.927, 8.473], [9.658, 6.197, 7.842], [9.025, 4.039, 6.233], [7.384, 4.504, 4.239], [0.946, 9.436, 6.697], [2.733, 9.863, 10.759], [7.276, 6.213, 6.337], [8.429, 2.005, 4.689], [4.364, 5.823, 8.049], [3.892, 10.085, 6.049], [8.805, 1.866, 1.285], [10.604, 8.913, 3.141], [2.954, 3.955, 3.422], [6.577, 8.382, 2.963], [6.05, 10.724, 1.54], [1.223, 3.229, 5.341], [2.595, 7.945, 9.075], [10.293, 5.147, 1.146], [10.959, 6.675, 10.048], [6.417, 1.899, 0.074], [9.4, 7.685, 0.924], [10.688, 4.163, 9.281], [5.726, 3.963, 6.073], [4.853, 0.827, 7.512], [1.166, 0.893, 10.936], [9.705, 6.41, 3.353], [5.321, 5.953, 4.412], [8.402, 5.797, 10.576], [2.18, 8.952, 4.273], [2.916, 6.985, 2.847], [3.651, 1.091, 0.658], [0.924, 4.968, 3.145], [6.386, 7.811, 8.773], [5.751, 0.83, 4.948], [9.914, 0.957, 9.706], [8.891, 8.23, 4.948], [9.656, 10.7, 7.277], [4.212, 3.527, 10.252], [1.178, 0.869, 7.297], [6.533, 1.976, 2.77], [2.666, 5.08, 0.519], [2.699, 7.492, 6.36], [1.4, 5.629, 8.125], [2.8, 2.863, 7.964], [1.857, 10.48, 2.101], [10.254, 10.407, 0.845], [0.294, 7.368, 5.222], [7.831, 9.99, 9.108], [7.065, 4.815, 8.551], [1.192, 8.152, 1.042], [4.729, 4.813, 1.812], [4.199, 9.064, 2.313]], "Si": [[2.409, 0.068, 0.735], [7.285, 2.361, 1.396], [9.772, 6.356, 0.118], [0.103, 10.881, 6.559], [4.279, 4.777, 0.223], [1.531, 8.356, 5.611], [1.43, 3.455, 3.771], [10.397, 5.083, 2.759], [8.671, 3.578, 4.749], [6.396, 5.268, 5.36], [10.877, 10.973, 10.487], [5.717, 9.194, 1.778], [10.186, 7.743, 4.157], [10.946, 5.668, 8.707], [4.526, 0.522, 5.956]]}}, "structure_relaxed_by_dft": {"cubic_cell_side_angstrom": 11.053, "positions_angstrom": {"Al": [[7.559, 9.143, 4.255], [1.577, 8.523, 10.382], [10.638, 8.817, 1.418], [2.399, 8.714, 2.463], [2.07, 2.228, 6.529], [7.213, 0.954, 4.032], [2.888, 5.403, 2.329], [2.837, 6.63, 7.924], [5.306, 0.559, 0.218], [8.665, 0.441, 8.579], [5.848, 6.162, 8.952], [6.46, 9.221, 9.893], [8.335, 5.176, 7.352]], "La": [[6.929, 6.165, 1.485], [5.428, 2.946, 8.252], [3.253, 10.2, 8.367], [1.892, 3.232, 9.951], [4.924, 3.158, 4.006], [4.495, 8.137, 4.68], [8.683, 3.261, 10.169], [10.388, 0.721, 2.976], [8.18, 8.489, 7.275]], "O": [[7.369, 3.983, 1.191], [3.453, 1.701, 5.494], [8.129, 10.632, 3.632], [10.994, 0.248, 5.056], [6.262, 8.406, 0.437], [6.578, 9.062, 5.69], [0.353, 9.666, 9.715], [9.74, 3.85, 3.545], [5.227, 10.481, 9.907], [0.936, 2.349, 2.785], [5.367, 5.885, 10.658], [7.742, 1.93, 8.503], [9.682, 6.196, 7.865], [9.022, 4.051, 6.239], [7.372, 4.533, 4.248], [0.939, 9.449, 6.701], [2.73, 9.883, 10.737], [7.283, 6.221, 6.364], [8.407, 2.021, 4.681], [4.383, 5.847, 8.065], [3.9, 10.105, 6.035], [8.806, 1.871, 1.307], [10.62, 8.926, 3.138], [2.953, 3.941, 3.388], [6.58, 8.398, 2.969], [6.043, 10.745, 1.548], [1.252, 3.259, 5.369], [2.592, 7.934, 9.089], [10.328, 5.156, 1.16], [11.004, 6.673, 10.069], [6.429, 1.901, 0.071], [9.428, 7.69, 0.917], [10.723, 4.163, 9.317], [5.755, 3.948, 6.109], [4.854, 0.821, 7.523], [1.166, 0.892, 10.947], [9.713, 6.427, 3.357], [5.282, 5.947, 4.477], [8.444, 5.783, 10.594], [2.176, 8.978, 4.268], [2.902, 7.006, 2.866], [3.662, 1.095, 0.612], [0.921, 4.986, 3.178], [6.412, 7.822, 8.797], [5.745, 0.834, 4.941], [9.926, 0.953, 9.736], [8.897, 8.251, 4.949], [9.684, 10.728, 7.301], [4.248, 3.553, 10.293], [1.197, 0.859, 7.309], [6.515, 1.991, 2.768], [2.687, 5.108, 0.527], [2.71, 7.525, 6.373], [1.404, 5.633, 8.116], [2.812, 2.857, 8.006], [1.892, 10.498, 2.083], [10.279, 10.429, 0.856], [0.297, 7.381, 5.219], [7.852, 10.011, 9.119], [7.08, 4.826, 8.577], [1.198, 8.177, 1.039], [4.749, 4.858, 1.833], [4.206, 9.052, 2.286]], "Si": [[2.421, 0.066, 0.705], [7.284, 2.373, 1.4], [9.813, 6.356, 0.116], [0.108, 10.903, 6.574], [4.308, 4.812, 0.239], [1.532, 8.377, 5.612], [1.429, 3.468, 3.79], [10.416, 5.096, 2.777], [8.662, 3.593, 4.751], [6.393, 5.276, 5.397], [10.896, 10.987, 10.51], [5.727, 9.204, 1.77], [10.199, 7.761, 4.161], [10.978, 5.667, 8.722], [4.527, 0.53, 5.96]]}}, "run_times": ["melt and quench on the learned potential PET-MAD-S 1.6 (with VASP's single points, to correct its pressure), 6 runs (97 to 100 atoms): 2,957 to 5,355 s each on 4 vCPUs (AMD EPYC, Intel Xeon).", "r²SCAN+rVV10 relaxation in VASP, 6 runs (97 to 100 atoms): 351 to 977 s each on 16 vCPUs (AMD EPYC, Intel Xeon).", "r²SCAN response to a field in VASP, 4 runs (97 to 100 atoms): 1,304 to 2,013 s each on 16 vCPUs (AMD EPYC, Intel Xeon).", "r²SCAN+rVV10 force constants in VASP, 4 runs (97 to 100 atoms): 506 to 671 s each on 16 vCPUs (AMD EPYC, Intel Xeon).", "r²SCAN+rVV10 elastic constants in VASP, 6 runs (97 to 100 atoms): 828 to 1,638 s each on 16 vCPUs (AMD EPYC, Intel Xeon).", "HSE06 levels in VASP, 4 runs (97 to 100 atoms): 129 to 437 s each on 16 vCPUs (AMD EPYC, Intel Xeon).", "r²SCAN optical spectrum in VASP, 4 runs (97 to 100 atoms): 562 to 812 s each on 16 vCPUs (AMD EPYC, Intel Xeon)."]}